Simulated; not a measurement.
{"formula": "Sr2BiAlS5", "space_group": "Cmc2_1", "property": "band gap under pressure", "method": {"name": "r²SCAN, from cells of slightly less and more volume with the shape and atoms relaxed, at 0 K", "program": "dft", "known_error": "In our tests of r²SCAN on nine mostly stiff crystals without moments, the gap's dE/d ln V was on average 1.0 eV from the measured one and its dE/dP 7 meV per GPa, though a soft crystal's error per GPa can be many times that."}, "notes": ["The slopes leave out spin–orbit coupling, which can change them.", "The remaining notes are on the crystal's structure and ground state.", "Without spin–orbit coupling, the gap in r²SCAN of a compound of Pb, Bi or Po can be far wider than the real one, as it is in PbTe and Bi₂Te₃.", "With spin–orbit coupling a gap in r²SCAN is usually too narrow, so it needn't be nearer the real one than the gap without."], "caution": "Some of these results are doubtful; see the notes after them.", "values": {"gap_slope_with_pressure_meV_per_GPa": -18.0, "gap_slope_with_log_volume_eV": 0.86, "least_direct_gap_slope_with_log_volume_eV": 0.38, "hydrostatic_bulk_modulus_GPa": 47.9}, "structure": {"cell": {"a": 3.971, "b": 17.741, "c": 12.581}, "sites": [["Sr", "4a", 0, 0.1115, 0], ["Sr", "4a", 0, 0.1262, 0.3504], ["Bi", "4a", 0, 0.2032, 0.646], ["Al", "4a", 0, 0.4505, 0.263], ["S", "4a", 0, 0.0245, 0.6716], ["S", "4a", 0, 0.2867, 0.9951], ["S", "4a", 0, 0.3271, 0.31], ["S", "4a", 0, 0.3484, 0.6729], ["S", "4a", 0, 0.4919, 0.9184]], "relaxed_in": "r²SCAN", "starting_structure": "a calculated one from the Alexandria database"}, "ground_state": {"method": "r²SCAN", "program": "dft", "energy_above_hull_meV_per_atom": 12, "band_gap_eV": 2.46, "band_gap_with_spin_orbit_eV": 1.91, "magnetic_order": "none"}, "notes_on_the_results": {"notes": ["With 2% less and more volume (steps of 0.02 in ln V), and the shape and atoms relaxed, the pressure changes by +1.00 and −0.91 GPa, which is a bulk modulus of 47.9 GPa. Each 1% of volume changes a by 0.22%, b by 0.39% and c by 0.39%.", "The r²SCAN gap changes by −18 meV when squeezed and by +17 meV when stretched, so dE/d ln V is 0.86 eV and dE/dP is −18.0 meV per GPa.", "The least direct gap changes by −8 meV when squeezed and by +7 meV when stretched, so its dE/d ln V is 0.38 eV and its dE/dP is −8.0 meV per GPa.", "A slope of under 1 eV in the volume is within the method's error, so even its sign is unsure."]}, "run_times": {"this_property": ["r²SCAN relaxation in a fixed cell, 8 runs (18 atoms, 120 k-points): from 30 s (4 steps) to 52 s (6 steps) on 16 vCPUs (AMD EPYC), summing to 5.7 min.", "r²SCAN single point with band energies, 3 runs (18 atoms, 24 k-points, bands at 59 k-points): 27 to 32 s each on 16 vCPUs, summing to 86 s.", "Together these used 1.9 vCPU-hours."]}}